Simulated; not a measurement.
{"material": "amorphous Zn₆₀Al₄₀ oxide", "nominal_atomic_percent": {"Al": 18.18, "O": 54.55, "Zn": 27.27}, "how_its_cells_were_made": "The learned potential PET-MAD-S 1.6 cooled 6 melts of about 99 atoms (starting temperature 2900 to 3300 K) at 66 to 190 K/ps, with its pressure corrected to DFT's, to 45% of their starting temperature, and then to 300 K in a few ps. VASP, in r²SCAN+rVV10 without spin, then relaxed each glass's atoms and volume at 0 K. Springs kept the hot anions from pairing. So fast a quench leaves more disorder than a real glass has, and the composition may really crystallise or unmix.", "cell": "Number 3 of 6. One cell's values scatter about the glass's.", "atoms_in_the_cell": {"Al": 18, "O": 54, "Zn": 27}, "structure": {"method": "A learned potential's quench, last relaxed in r²SCAN+rVV10 by our DFT code.", "cubic_cell_side_angstrom": 10.519, "positions_angstrom": {"Al": [[0.37, 5.94, 0.43], [1.65, 10.25, 6.2], [7.5, 3.27, 1.06], [3.18, 7.04, 0.46], [7.56, 10.5, 1.44], [5.59, 2.04, 5.22], [8.92, 2.28, 8.67], [9.0, 5.06, 2.56], [4.91, 6.96, 2.86], [5.21, 10.1, 3.09], [6.5, 1.11, 7.59], [5.65, 5.49, 0.16], [3.98, 0.49, 7.87], [6.91, 5.19, 4.8], [10.04, 2.34, 3.25], [2.14, 3.15, 1.39], [3.99, 6.61, 8.22], [5.2, 9.6, 10.38]], "O": [[0.25, 0.52, 6.97], [1.31, 10.29, 10.27], [4.14, 3.18, 5.44], [8.09, 0.76, 8.33], [5.27, 0.28, 9.06], [1.44, 4.4, 0.35], [10.24, 3.33, 4.73], [2.27, 7.04, 7.99], [4.99, 0.85, 6.53], [7.19, 1.13, 5.8], [7.1, 5.85, 6.42], [6.89, 1.61, 1.36], [6.86, 9.26, 0.33], [5.81, 6.82, 1.36], [6.69, 5.78, 9.27], [0.13, 5.75, 2.26], [4.07, 5.93, 9.93], [3.71, 8.62, 10.36], [5.07, 7.93, 7.89], [9.47, 7.43, 0.64], [1.49, 7.25, 0.15], [3.14, 1.96, 8.41], [0.04, 2.14, 9.36], [9.25, 10.44, 1.06], [5.45, 5.85, 4.08], [1.34, 3.77, 7.15], [7.96, 5.2, 1.15], [2.57, 6.3, 4.72], [6.74, 3.45, 4.84], [10.19, 5.46, 9.34], [1.44, 8.82, 5.28], [8.05, 8.77, 6.2], [1.54, 9.16, 2.51], [4.31, 5.17, 7.25], [8.36, 5.77, 4.0], [3.43, 2.24, 0.65], [10.27, 8.76, 8.51], [6.0, 2.77, 8.16], [6.95, 9.93, 3.01], [5.74, 3.81, 0.69], [4.57, 8.56, 3.61], [1.93, 1.02, 5.02], [10.28, 6.45, 6.32], [3.3, 6.64, 2.16], [8.26, 3.14, 10.01], [0.82, 2.11, 2.05], [9.52, 0.87, 4.01], [4.58, 10.37, 1.44], [4.87, 1.25, 3.71], [2.74, 3.73, 2.93], [8.99, 3.3, 7.23], [9.47, 8.6, 3.76], [2.63, 9.96, 7.63], [8.81, 3.29, 2.42]], "Zn": [[6.62, 7.68, 6.97], [2.64, 9.99, 1.13], [10.42, 7.96, 2.27], [0.01, 1.22, 0.55], [0.97, 3.9, 9.04], [8.37, 5.05, 9.65], [1.89, 8.66, 9.07], [3.3, 3.47, 7.2], [7.56, 7.45, 0.83], [10.34, 6.94, 8.17], [3.03, 2.27, 4.12], [8.07, 10.09, 4.6], [0.35, 10.04, 3.82], [2.65, 8.2, 3.83], [1.92, 5.45, 3.12], [5.0, 2.0, 1.77], [9.95, 9.17, 10.33], [1.64, 7.06, 6.19], [6.27, 4.62, 7.67], [0.68, 2.22, 6.06], [9.04, 7.34, 5.12], [1.41, 0.96, 8.68], [8.4, 2.59, 5.48], [10.16, 4.59, 6.36], [4.74, 2.59, 9.69], [9.15, 9.91, 7.38], [4.05, 5.15, 5.24]]}}, "density": {"method": "The volume that VASP's r²SCAN+rVV10 gave after the learned potential's quench.", "known_error": "It was 4% from the measured density (root mean square) in 45 oxide glasses and dense films.", "g_per_cm3": 4.44}, "thermal_conductivity": {"method": "Calculated by the harmonic theory of Allen and Feldman, in r²SCAN+rVV10 without spin, by our plane-wave PAW DFT code. That relaxed the cell's atoms again at its volume, to 0.003 eV/Å, and found its force constants by perturbation theory, at 500 eV and Γ. They were interpolated to 4×4×4 wavevectors, with the long-ranged forces of the Born charges. A mode's diffusivity sums its couplings to the others by the heat flux, and we gave that sum's delta function a Gaussian's standard deviation of 1.2 meV, which is four spacings of the lower half of the modes. The modes have Bose–Einstein statistics, and the structure is frozen at every temperature. Anharmonicity, the long free paths of sound waves, any electrons' heat and a film's interfaces are left out.", "known_error": "It usually reads low, and it failed its check on films. For about 55 bulk oxide glasses at room temperature, it gave a median 0.8 of the measured value, and 0.65 to 1.1 for eight in ten. About a quarter of those were measured as diffusivities, which we multiplied by our own heat capacities. For 19 oxide and nitride films the median was 0.8 too, but that range was 0.5 to 1.6, and it predicted the changes between one laboratory's films no better than assuming none. In–Zn and In–Ga–Zn oxides read 0.45 to 0.75, and no oxide of Hf or Zr could be checked. Other temperatures are nearly unchecked, and the cold values can be much lower still, as Si₃N₄'s was at 100 K.", "at_300_k_w_per_m_k": 0.83, "along_x_y_and_z_at_300_k_w_per_m_k": [0.879, 0.803, 0.809], "by_temperature_w_per_m_k": {"100 K": 0.432, "150 K": 0.587, "200 K": 0.697, "250 K": 0.775, "300 K": 0.83, "400 K": 0.9, "500 K": 0.939, "600 K": 0.963}}, "dielectric_response": {"method": "Perturbation theory in r²SCAN+rVV10 by our DFT code, on a shifted 2×2×2 mesh, with the ions' part from the harmonic modes at Γ. One soft mode can dominate that part in a cell.", "known_error": "These weren't themselves checked against measurements. In 356 oxide cells both constants were a median 2% above those of a method in VASP, whose static constant erred by about 25% against measured oxides. That one was 1.6 to 1.8 times too high for five of nine films with much La or Zr, and only 0.4 to 0.6 of the four highest measured constants, those of Nb₂O₅, SrTa₂O₆, LaLuO₃ and a bismuth borate.", "electronic_dielectric_constant": 3.39, "static_dielectric_constant": 10.2, "mean_born_charges_e": {"Al": 2.71, "O": -1.93, "Zn": 2.05}}, "notes_on_the_results": {"remarks": ["1 of the 6 melts showed Bragg peaks at first, and ended amorphous only when cooled again, faster."]}, "run_times": ["r²SCAN+rVV10 relaxation, perturbation theory with a field and Allen–Feldman sums in our DFT code (99 atoms): 468 s on 16 vCPUs (AMD EPYC)."]}